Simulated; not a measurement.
{"material": "amorphous Si₅₀B₃₉Ge₁₁ oxide", "nominal_atomic_percent": {"B": 13.9, "Ge": 3.92, "O": 64.35, "Si": 17.83}, "how_its_cells_were_made": "The learned potential PET-MAD-S 1.6 cooled 6 melts of about 101 atoms (starting temperature 4000 to 4400 K) at 110 to 120 K/ps, with its pressure corrected to DFT's, to 45% of their starting temperature, and then to 300 K in a few ps. VASP, in r²SCAN+rVV10 without spin, then relaxed each glass's atoms and volume at 0 K. Springs kept the hot anions from pairing. So fast a quench leaves more disorder than a real glass has, and the composition may really crystallise or unmix.", "cell": "Number 1 of 6. One cell's values scatter about the glass's.", "atoms_in_the_cell": {"B": 14, "Ge": 4, "O": 65, "Si": 18}, "structure": {"method": "A learned potential's quench, last relaxed in r²SCAN+rVV10 by our DFT code.", "cubic_cell_side_angstrom": 11.187, "positions_angstrom": {"B": [[5.03, 7.88, 7.0], [1.39, 0.72, 4.12], [3.12, 0.81, 7.68], [4.12, 4.84, 1.19], [7.49, 7.0, 2.47], [3.42, 9.74, 7.87], [1.25, 2.1, 1.05], [9.44, 1.83, 11.05], [10.85, 9.1, 10.92], [9.99, 6.79, 10.77], [9.75, 5.99, 1.74], [3.59, 0.92, 5.21], [7.46, 0.92, 7.35], [0.54, 3.41, 7.79]], "Ge": [[0.8, 10.52, 1.79], [3.08, 1.39, 10.28], [8.87, 5.77, 8.35], [1.26, 6.07, 5.36]], "O": [[5.8, 1.44, 0.47], [3.55, 5.96, 0.66], [8.44, 4.11, 8.11], [0.1, 7.38, 5.2], [8.77, 6.92, 2.0], [0.82, 1.83, 4.69], [6.15, 8.4, 6.41], [2.92, 3.46, 4.66], [8.85, 8.19, 6.01], [0.49, 9.71, 10.02], [0.52, 4.54, 4.84], [8.69, 0.75, 7.9], [2.28, 2.48, 0.23], [11.15, 0.04, 7.97], [3.6, 8.41, 10.9], [7.56, 1.19, 4.52], [6.8, 5.88, 2.85], [2.29, 9.64, 1.67], [0.58, 11.02, 3.44], [5.87, 4.45, 8.01], [6.77, 2.08, 7.58], [2.12, 6.53, 9.66], [2.75, 0.51, 4.19], [9.92, 4.85, 2.45], [1.5, 3.34, 6.83], [10.21, 1.55, 9.96], [2.33, 1.3, 8.7], [10.59, 6.28, 0.71], [7.18, 10.79, 1.86], [5.12, 4.9, 4.62], [4.83, 6.53, 6.95], [6.13, 10.13, 4.12], [0.72, 2.98, 1.96], [6.88, 8.22, 2.52], [4.79, 6.42, 9.57], [6.89, 11.13, 6.57], [0.71, 4.39, 8.75], [0.78, 0.82, 0.89], [5.04, 4.08, 0.51], [4.93, 1.02, 5.05], [1.66, 6.28, 7.05], [4.01, 10.96, 7.92], [2.07, 9.64, 7.93], [7.52, 3.81, 4.37], [3.33, 4.71, 8.27], [3.77, 4.49, 2.45], [4.85, 9.67, 1.71], [10.06, 8.09, 10.42], [4.11, 8.6, 7.67], [10.12, 6.19, 7.21], [7.31, 2.3, 2.22], [2.73, 6.1, 4.4], [8.41, 0.98, 0.15], [7.58, 6.86, 7.93], [7.31, 6.19, 5.38], [6.9, 3.19, 10.04], [10.79, 9.48, 1.05], [2.97, 1.23, 6.41], [3.5, 11.03, 10.96], [9.72, 2.9, 0.65], [9.61, 2.47, 3.33], [4.43, 2.36, 9.78], [10.89, 8.67, 7.58], [10.65, 2.59, 7.68], [9.28, 5.89, 10.02]], "Si": [[6.36, 0.25, 5.07], [7.46, 7.43, 6.4], [3.63, 4.77, 4.02], [1.91, 5.47, 8.43], [10.31, 7.65, 6.49], [0.54, 9.79, 8.38], [10.3, 3.31, 2.11], [6.67, 5.18, 4.3], [10.15, 1.23, 8.38], [3.51, 6.85, 10.49], [7.19, 1.06, 1.2], [6.23, 9.68, 2.56], [3.59, 9.7, 0.71], [4.72, 5.53, 8.21], [5.54, 2.82, 10.85], [1.42, 3.22, 5.23], [7.01, 3.43, 8.43], [8.02, 2.46, 3.66]]}}, "density": {"method": "The volume that VASP's r²SCAN+rVV10 gave after the learned potential's quench.", "known_error": "It was 4% from the measured density (root mean square) in 45 oxide glasses and dense films.", "g_per_cm3": 2.36}, "thermal_conductivity": {"method": "Calculated by the harmonic theory of Allen and Feldman, in r²SCAN+rVV10 without spin, by our plane-wave PAW DFT code. That relaxed the cell's atoms again at its volume, to 0.003 eV/Å, and found its force constants by perturbation theory, at 500 eV and Γ. They were interpolated to 4×4×4 wavevectors, with the long-ranged forces of the Born charges. A mode's diffusivity sums its couplings to the others by the heat flux, and we gave that sum's delta function a Gaussian's standard deviation of 1.7 meV, which is four spacings of the lower half of the modes. The modes have Bose–Einstein statistics, and the structure is frozen at every temperature. Anharmonicity, the long free paths of sound waves, any electrons' heat and a film's interfaces are left out.", "known_error": "It usually reads low, and it failed its check on films. For about 55 bulk oxide glasses at room temperature, it gave a median 0.8 of the measured value, and 0.65 to 1.1 for eight in ten. About a quarter of those were measured as diffusivities, which we multiplied by our own heat capacities. For 19 oxide and nitride films the median was 0.8 too, but that range was 0.5 to 1.6, and it predicted the changes between one laboratory's films no better than assuming none. In–Zn and In–Ga–Zn oxides read 0.45 to 0.75, and no oxide of Hf or Zr could be checked. Other temperatures are nearly unchecked, and the cold values can be much lower still, as Si₃N₄'s was at 100 K.", "at_300_k_w_per_m_k": 0.736, "along_x_y_and_z_at_300_k_w_per_m_k": [0.704, 0.815, 0.689], "by_temperature_w_per_m_k": {"100 K": 0.399, "150 K": 0.529, "200 K": 0.619, "250 K": 0.685, "300 K": 0.736, "400 K": 0.81, "500 K": 0.86, "600 K": 0.894}}, "dielectric_response": {"method": "Perturbation theory in r²SCAN+rVV10 by our DFT code, on a shifted 2×2×2 mesh, with the ions' part from the harmonic modes at Γ. One soft mode can dominate that part in a cell.", "known_error": "These weren't themselves checked against measurements. In 356 oxide cells both constants were a median 2% above those of a method in VASP, whose static constant erred by about 25% against measured oxides. That one was 1.6 to 1.8 times too high for five of nine films with much La or Zr, and only 0.4 to 0.6 of the four highest measured constants, those of Nb₂O₅, SrTa₂O₆, LaLuO₃ and a bismuth borate.", "electronic_dielectric_constant": 2.23, "static_dielectric_constant": 3.9, "mean_born_charges_e": {"B": 2.28, "Ge": 3.14, "O": -1.59, "Si": 3.28}}, "run_times": ["r²SCAN+rVV10 relaxation, perturbation theory with a field and Allen–Feldman sums in our DFT code (101 atoms): 413 s on 16 vCPUs (AMD EPYC)."]}